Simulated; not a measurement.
{"formula": "C7H7CaNO6", "space_group": "C2/c", "property": "refractive index and optical absorption", "method": {"name": "r²SCAN+rVV10 by independent particles, moved to HSE06's gap, without excitons, local fields, phonons or spin–orbit coupling", "program": "dft", "known_error": "In our tests on 54 crystals with direct gaps over 1.2 eV, it missed the refractive index measured below the gap by 3% on average, while Abbe numbers were about a quarter too high, and absorption near the edge was often only half the measured."}, "notes": ["Local fields would lower the index and the absorption most for light polarised perpendicular to its layers. In our tests on four layered semiconductors, that index less the one within the layers was 0.2 to 0.6 too high, so a large birefringence may be half the real one, and a small one many times too small or of the wrong sign.", "Coordinates of k are in the reciprocal axes of the conventional cell.", "The remaining notes are on the crystal's structure and ground state.", "The gap in r²SCAN+rVV10 is typically 20 to 30% too narrow, by our tests."], "values": {"refractive_index_at_long_wavelengths": 1.68, "electronic_permittivity": 2.81, "refractive_index_at_589_nm": 1.71, "refractive_index_at_589_nm_by_polarisation": {"nearly perpendicular to the ab plane": 1.48, "along b": 1.81, "at 3° from a": 1.82}, "birefringence_at_long_wavelengths": 0.31, "birefringence_at_589_nm": 0.339, "abbe_number": 29, "onset_of_direct_absorption_at_1_per_μm_eV": 5.16, "onset_above_band_gap_eV": 0.12, "onset_of_direct_absorption_at_10_per_μm_eV": 5.34, "direct_absorption_at_589_nm_per_μm": 0, "efficiency_of_an_ideal_solar_cell_0.5_μm_thick_by_direct_absorption_percent": 0.0}, "structure": {"cell": {"a": 10.224, "b": 12.604, "c": 7.235, "beta": 107.01}, "sites": [["Ca", "4e", 0, 0.1556, 0.25], ["C", "4e", 0, 0.5749, 0.25], ["C", "8f", 0.1075, 0.4084, 0.2322], ["C", "8f", 0.1146, 0.4813, 0.7382], ["C", "8f", 0.2446, 0.4286, 0.7324], ["O", "8f", 0.0657, 0.1745, 0.5824], ["O", "8f", 0.1553, 0.0128, 0.2698], ["O", "8f", 0.248, 0.1713, 0.2683], ["N", "4e", 0, 0.3537, 0.25], ["H", "4e", 0, 0.661, 0.25], ["H", "8f", 0.0951, 0.1115, 0.6629], ["H", "8f", 0.1281, 0.2321, 0.6432], ["H", "8f", 0.1913, 0.3622, 0.2118]], "relaxed_in": "r²SCAN+rVV10", "starting_structure": "a measured one from the Crystallography Open Database"}, "ground_state": {"method": "r²SCAN+rVV10", "program": "dft", "energy_above_hull_meV_per_atom": 149, "magnetic_order": "none"}, "notes_on_the_results": {"notes": ["Every transition is moved up by 1.12 eV, which makes the least direct gap 5.05 eV, as in HSE06. The band gap in HSE06 is 5.03 eV, and without phonons nothing is absorbed between the two.", "The transition across r²SCAN+rVV10's least direct gap, at the zone-boundary point k = (0.5, 0.5, −0.5), is weak: its Kane energy 2|p|²/m is 0.01 eV, as a mean over polarisations. The first transition at that point whose mean Kane energy is 1 eV or more lies 0.37 eV higher.", "Some polarisation reaches 1 per μm at 5.14 eV, and at 5.26 eV all of them do, a spread of 0.12 eV. The first polarisation lies at 11° from a and the last perpendicular to the ab plane, 80° apart.", "Up to 12 eV, the mean ε₂, smoothed, has 5 peaks, of which the lowest in energy and the most prominent are 4.4 at 5.8 eV, 3.4 at 6.6 eV, 1.8 at 7.8 eV and 1.3 at 9.5 eV.", "The onsets share the error of HSE06's gap. In our tests on crystals other than halides to which it gave 4 to 6 eV, HSE06 missed 14 measured band gaps by 0.4 eV on average, nearly always too narrow, and 28 edges of absorption by as much, either way.", "The remaining notes are on the crystal's structure and ground state.", "Its volume ends 5% smaller than in the measured structure from which it began. The calculation leaves out thermal and zero-point expansion.", "The crystal's relaxation began in space group Cc with 44 atoms in the primitive cell, and ended within 0.03 Å of the higher symmetry of space group C2/c."]}, "run_times": {"this_property": ["HSE06 single point with band energies (44 atoms, 12 k-points, bands at 4 k-points): 31 s on 16 vCPUs (AMD EPYC).", "r²SCAN+rVV10 single point with independent-particle optics, 2 runs (44 atoms, 40 k-points): 29 s (1 k-point for the optics, 77 empty bands) and 6.6 min (118 empty bands) on 16 vCPUs (AMD EPYC).", "Together these used 2.0 vCPU-hours."]}}